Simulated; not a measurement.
{"material": "amorphous SiO₂/largely crystalline HfO₂ with an oxide layer of 75% Tb and 25% Sc", "family": "dipole layers between amorphous silica and largely crystalline hafnia", "design": {"dopant": "Sc", "codopant": "Tb", "share": 75}, "added_cations_1e14_per_cm2": {"Sc": 1.81, "Tb": 5.44}, "method": "Learned potentials made this structure. NEP89 quenched the two films, and PET-MAD relaxed them, and then, with every mass set to 25 u, melted the middle of the stack at 5000 K, held it at 3200 K for 4.5 ps, cooled it to 1400 K in 9 ps and then to 100 K, and relaxed it. r²SCAN in our DFT code at 500 eV (PAW, Γ point, dipole correction) then relaxed it for up to 12 steps, towards 0.12 eV/Å. Atoms tagged 0 stayed where the potentials put them, and those tagged 2 moved as one body. The undoped stacks' and crystalline oxides' values were calculated beforehand in our DFT code, with the same PAW files. A threshold shift is the vacuum step of a blank, which is the same stack with a layer of HfO₂, less this stack's. The learned potential is poor for open 4f shells, so it melted Y in place of Tb, and only the DFT relaxation tells the two apart. There Tb is trivalent, with its 4f electrons held in the core, so their levels are left out of the gap.", "check_against_measurements": "This method missed its check: for six elements, differences between mean shifts were 0.32 V off, where 0.25 was allowed and predicting no change gives 0.44. That supports a large change's direction, and not its size. The other quantities are unchecked. Measured with Sc alone, in other stacks: −0.05 V for a whole film of its oxide, with fixed charge taken out (Adachi et al., ECS Transactions 11(4), 157, 2007). No measured shift was compared for Tb.", "limits": "There is no silicon channel, gate metal or fixed charge, and the layer was put at the interface by hand. The potentials have no explicit long-range electrostatics. PET-MAD's energies favour large dipoles more than r²SCAN's do, so it probably exaggerates differences between layers. The slab's free faces can set its gap. The melt's height is fixed by an assumed volume for each oxide, which the added thickness mostly repeats.", "note": "This is one small glass. Its step scatters from glass to glass by 0.6 to 1.2 V, depending on the layer, so only the mean of many is a prediction. A state's shares are as our DFT code divides it among the atoms, and another division would give other shares.", "caution": "Some of these results are doubtful; see the notes after them.", "zero_of_the_shifts": "The blank only adds HfO₂ to HfO₂, which should shift nothing, yet its vacuum step lies 0.26 ± 0.05 V from that of the stack with no layer, for an unknown cause. So the zero of these shifts is unsure by about that much, and those from the blank were mostly more negative than the measured ones. This layer's mean shift is negative from the blank and positive from the stack with no layer, so the calculation doesn't show which way it moves a threshold.", "threshold_shift_of_all_cells_V": {"mean": -0.254, "standard_error": 0.078, "cells": 127, "mean_from_the_stack_with_no_layer": 0.014}, "r2SCAN": {"vacuum_step_hafnia_less_silica_eV": 0.23, "slab_gap_eV": 3.522, "highest_filled_state_shares": {"Si": 0.0, "O": 0.96, "Hf": 0.04, "Tb": 0.0, "Sc": 0.0}, "lowest_empty_state_shares": {"Si": 0.04, "O": 0.49, "Hf": 0.26, "Tb": 0.19, "Sc": 0.02}, "threshold_shift_V": -1.081, "largest_force_left_eV_per_angstrom": 0.096, "dopants": {"Sc": {"effective_coordination_number": 4.72, "oxygen_bond_angstrom": 2.057, "share_of_its_oxygens_on_Si": 0.1, "share_of_its_oxygens_on_Hf": 0.9}, "Tb": {"effective_coordination_number": 5.13, "oxygen_bond_angstrom": 2.27, "share_of_its_oxygens_on_Si": 0.54, "share_of_its_oxygens_on_Hf": 0.71}}, "Si_O_Si_bridges": 40, "oxygens_on_one_Si": 16, "O_O_bonds": 0}, "structure_from_the_learned_potentials": {"cell_angstrom": [10.5, 10.5, 29.0], "elements": "Si O Si O O O O O O Si O O O O Si Si O Si O Si O O O O Si O Si Si O O Si O O Si Si Si O O O Si O Si O O O Si Si Si Si O O O O O O O O O O O Si Si O O Si O O Si O O O O O O O Hf Hf O O Hf O O O Hf O O Hf O Hf O O Hf O Hf O O Hf Hf O O Hf O O Hf O O O O Hf Hf Hf O O O O O Hf O Hf O O O O O O O O Hf Hf O O O Hf Hf Hf O O O O O O Hf Hf O Tb Tb O Tb O O O Tb O O O Sc Tb O O O Sc Tb O O", "tags": "00010100001101010001111001111001111101100101001000011001000111011110001111212111112121212121211111221211212122221112212222211211122122121222122211111111111111111111", "positions_angstrom": [[9.522, 5.212, 6.36], [1.116, 10.161, 7.57], [8.882, 2.516, 6.353], [2.46, 9.594, 11.502], [2.77, 6.05, 5.527], [6.263, 4.404, 11.971], [8.828, 3.955, 5.576], [6.67, 3.954, 8.926], [2.35, 8.626, 5.645], [1.227, 9.735, 5.981], [0.537, 8.901, 13.266], [8.712, 4.909, 12.805], [7.623, 1.512, 6.086], [4.255, 8.362, 9.953], [9.323, 7.994, 6.3], [3.387, 4.451, 9.109], [2.025, 3.406, 5.265], [4.542, 7.228, 8.81], [2.175, 1.933, 7.316], [2.83, 9.182, 10.003], [8.344, 0.829, 10.653], [1.188, 1.807, 9.745], [0.598, 2.835, 12.086], [5.944, 7.46, 7.992], [6.15, 8.318, 6.612], [6.282, 10.402, 12.352], [8.515, 7.647, 11.074], [0.085, 8.205, 9.237], [2.915, 0.053, 9.154], [8.635, 5.38, 7.727], [1.447, 2.0, 5.858], [7.77, 8.831, 10.21], [6.069, 2.011, 10.86], [8.219, 6.253, 16.692], [7.729, 4.95, 11.555], [1.737, 2.842, 10.925], [1.71, 0.561, 5.138], [4.262, 3.122, 9.395], [2.569, 8.899, 19.098], [3.375, 7.465, 6.096], [9.518, 6.581, 5.517], [7.161, 1.079, 11.718], [7.717, 8.217, 6.192], [4.293, 5.762, 9.45], [3.365, 7.484, 7.721], [2.111, 4.739, 6.241], [2.07, 9.202, 13.014], [8.258, 4.146, 8.703], [6.875, 0.624, 7.252], [3.033, 4.495, 7.537], [9.944, 7.774, 7.806], [8.586, 8.103, 12.615], [8.633, 4.33, 10.28], [5.924, 9.937, 6.704], [8.842, 2.826, 7.951], [10.112, 9.73, 9.611], [4.935, 7.755, 5.64], [0.576, 4.932, 6.74], [10.242, 9.147, 5.611], [1.663, 8.158, 9.48], [8.553, 10.122, 9.607], [5.787, 2.663, 9.358], [5.98, 1.523, 8.244], [9.889, 7.233, 10.349], [3.616, 7.301, 14.796], [7.364, 6.504, 11.093], [4.946, 6.253, 20.224], [1.67, 0.915, 8.468], [10.326, 1.927, 5.981], [8.086, 10.448, 8.097], [2.121, 4.226, 10.117], [3.096, 7.984, 13.402], [7.1, 10.409, 17.387], [5.051, 8.0, 18.479], [1.378, 4.672, 23.858], [1.362, 8.252, 17.154], [8.383, 6.117, 22.328], [0.287, 1.28, 14.434], [7.454, 9.27, 19.61], [10.113, 5.961, 19.405], [8.821, 2.287, 15.849], [1.456, 1.066, 20.092], [6.626, 2.282, 21.852], [8.879, 9.414, 18.088], [1.372, 2.229, 23.795], [3.634, 4.12, 17.231], [3.127, 3.524, 23.434], [1.465, 6.129, 20.201], [6.628, 3.531, 23.438], [8.513, 6.717, 15.199], [4.881, 9.923, 23.854], [3.021, 0.306, 19.209], [10.125, 7.524, 21.837], [3.212, 7.05, 19.524], [8.31, 1.29, 20.204], [9.692, 0.771, 18.233], [3.363, 0.143, 15.718], [4.875, 2.78, 16.786], [6.631, 10.251, 22.041], [8.384, 9.929, 23.852], [6.595, 7.439, 19.714], [3.131, 4.995, 22.042], [3.38, 2.139, 15.135], [6.66, 0.782, 19.272], [10.128, 10.25, 22.031], [4.827, 0.564, 20.094], [3.126, 2.274, 21.847], [7.673, 7.572, 17.577], [4.881, 0.866, 22.332], [10.131, 8.778, 23.42], [1.379, 0.863, 22.32], [10.12, 2.278, 21.841], [7.148, 5.066, 16.867], [9.56, 5.622, 17.43], [8.274, 6.31, 20.097], [8.379, 2.236, 23.804], [4.881, 6.114, 22.331], [7.57, 9.2, 14.713], [3.133, 8.777, 23.425], [6.641, 7.53, 21.846], [3.135, 7.523, 21.842], [3.133, 10.247, 22.034], [4.875, 4.675, 23.862], [5.246, 10.343, 15.368], [6.456, 2.472, 18.113], [1.381, 7.481, 23.79], [4.005, 1.067, 17.554], [1.882, 2.226, 13.743], [0.123, 1.272, 16.473], [8.391, 7.486, 23.803], [6.63, 5.002, 22.049], [2.226, 6.529, 17.782], [8.379, 0.87, 22.326], [1.38, 6.109, 22.324], [9.568, 8.335, 14.554], [4.874, 2.232, 23.808], [1.726, 10.407, 17.019], [4.886, 7.482, 23.801], [8.38, 4.68, 23.859], [10.13, 4.996, 22.038], [0.759, 2.916, 17.245], [6.636, 8.779, 23.43], [10.127, 3.526, 23.43], [1.382, 9.923, 23.845], [7.242, 0.838, 15.154], [8.435, 3.531, 17.631], [9.686, 9.638, 16.201], [6.421, 8.394, 13.103], [1.112, 3.829, 14.618], [3.296, 8.475, 15.986], [3.086, 5.847, 15.079], [5.869, 8.558, 16.535], [9.741, 3.957, 19.398], [10.308, 8.026, 18.523], [2.554, 0.04, 13.857], [1.997, 4.743, 16.346], [9.532, 3.255, 13.753], [5.914, 2.711, 15.056], [5.255, 7.398, 14.706], [3.044, 2.525, 11.976], [10.202, 2.067, 19.813], [5.237, 2.94, 12.965], [7.639, 1.958, 13.006], [0.597, 7.467, 15.592]]}, "structure_after_r2SCAN": {"cell_angstrom": [10.5, 10.5, 29.0], "elements": "Si O Si O O O O O O Si O O O O Si Si O Si O Si O O O O Si O Si Si O O Si O O Si Si Si O O O Si O Si O O O Si Si Si Si O O O O O O O O O O O Si Si O O Si O O Si O O O O O O O Hf Hf O O Hf O O O Hf O O Hf O Hf O O Hf O Hf O O Hf Hf O O Hf O O Hf O O O O Hf Hf Hf O O O O O Hf O Hf O O O O O O O O Hf Hf O O O Hf Hf Hf O O O O O O Hf Hf O Tb Tb O Tb O O O Tb O O O Sc Tb O O O Sc Tb O O", "tags": "00010100001101010001111001111001111101100101001000011001000111011110001111212111112121212121211111221211212122221112212222211211122122121222122211111111111111111111", "positions_angstrom": [[9.522, 5.212, 6.36], [1.116, 10.161, 7.57], [8.882, 2.516, 6.353], [2.381, 9.686, 11.417], [2.77, 6.05, 5.527], [6.217, 4.414, 11.922], [8.828, 3.955, 5.576], [6.67, 3.954, 8.926], [2.35, 8.626, 5.645], [1.227, 9.735, 5.981], [0.311, 9.092, 13.062], [8.658, 5.043, 12.731], [7.623, 1.512, 6.086], [4.246, 8.367, 9.955], [9.323, 7.994, 6.3], [3.369, 4.46, 9.108], [2.025, 3.406, 5.265], [4.542, 7.228, 8.81], [2.175, 1.933, 7.316], [2.819, 9.199, 9.966], [8.324, 0.816, 10.636], [1.151, 1.798, 9.72], [0.512, 2.917, 12.008], [5.944, 7.46, 7.992], [6.15, 8.318, 6.612], [6.193, 10.5, 12.282], [8.457, 7.599, 10.973], [0.082, 8.202, 9.239], [2.943, 0.057, 9.099], [8.635, 5.38, 7.727], [1.447, 2.0, 5.858], [7.736, 8.81, 10.123], [6.068, 2.057, 10.822], [8.121, 6.306, 16.523], [7.674, 4.961, 11.495], [1.664, 2.881, 10.875], [1.71, 0.561, 5.138], [4.244, 3.132, 9.373], [2.474, 8.886, 18.92], [3.375, 7.465, 6.096], [9.518, 6.581, 5.517], [7.147, 1.135, 11.685], [7.717, 8.217, 6.192], [4.281, 5.768, 9.453], [3.365, 7.484, 7.721], [2.111, 4.739, 6.241], [1.87, 9.293, 12.897], [8.258, 4.146, 8.703], [6.875, 0.624, 7.252], [3.033, 4.495, 7.537], [9.944, 7.774, 7.806], [8.457, 8.077, 12.498], [8.635, 4.304, 10.27], [5.924, 9.937, 6.704], [8.842, 2.826, 7.951], [10.106, 9.724, 9.61], [4.935, 7.755, 5.64], [0.576, 4.932, 6.74], [10.242, 9.147, 5.611], [1.662, 8.154, 9.453], [8.547, 10.115, 9.602], [5.77, 2.679, 9.337], [5.98, 1.523, 8.244], [9.875, 7.215, 10.322], [3.443, 7.331, 14.594], [7.298, 6.472, 10.909], [4.848, 6.257, 20.021], [1.67, 0.915, 8.468], [10.326, 1.927, 5.981], [8.086, 10.448, 8.097], [2.063, 4.253, 10.051], [2.792, 8.004, 13.263], [6.969, 10.431, 17.268], [4.962, 8.058, 18.308], [1.247, 4.682, 23.654], [1.329, 8.248, 17.024], [8.252, 6.127, 22.124], [0.15, 1.407, 14.324], [7.397, 9.286, 19.457], [10.005, 6.004, 19.211], [8.754, 2.43, 15.874], [1.321, 1.058, 19.931], [6.495, 2.291, 21.648], [8.769, 9.461, 17.897], [1.24, 2.238, 23.592], [3.68, 4.209, 17.063], [2.996, 3.534, 23.231], [1.346, 6.159, 20.011], [6.497, 3.541, 23.235], [8.436, 6.763, 15.037], [4.75, 9.933, 23.651], [2.89, 0.306, 19.081], [9.994, 7.534, 21.633], [3.113, 7.039, 19.372], [8.184, 1.372, 19.979], [9.678, 0.746, 18.112], [3.249, 0.162, 15.598], [4.753, 2.744, 16.622], [6.5, 10.261, 21.838], [8.253, 9.939, 23.649], [6.496, 7.465, 19.516], [3.0, 5.005, 21.839], [3.348, 2.174, 14.959], [6.528, 0.755, 19.151], [9.996, 10.26, 21.827], [4.687, 0.561, 19.934], [2.995, 2.284, 21.643], [7.582, 7.626, 17.4], [4.75, 0.876, 22.129], [10.0, 8.788, 23.217], [1.248, 0.872, 22.116], [9.989, 2.288, 21.637], [6.987, 5.177, 16.7], [9.438, 5.647, 17.256], [8.142, 6.28, 19.884], [8.248, 2.246, 23.6], [4.75, 6.124, 22.128], [7.335, 9.157, 14.535], [3.001, 8.786, 23.221], [6.51, 7.539, 21.642], [3.003, 7.532, 21.638], [3.002, 10.257, 21.83], [4.744, 4.685, 23.659], [5.147, 10.444, 15.308], [6.251, 2.446, 18.001], [1.249, 7.491, 23.586], [3.784, 1.098, 17.419], [1.774, 2.299, 13.649], [0.034, 1.335, 16.367], [8.26, 7.495, 23.599], [6.499, 5.012, 21.845], [2.127, 6.493, 17.609], [8.248, 0.88, 22.122], [1.249, 6.119, 22.12], [9.399, 8.44, 14.396], [4.743, 2.242, 23.605], [1.568, 10.369, 16.824], [4.755, 7.492, 23.597], [8.249, 4.689, 23.656], [9.999, 5.006, 21.835], [0.935, 2.88, 17.048], [6.505, 8.789, 23.227], [9.995, 3.535, 23.227], [1.251, 9.933, 23.642], [7.247, 0.817, 15.115], [8.127, 3.615, 17.626], [9.329, 9.879, 15.925], [6.268, 8.417, 12.84], [1.056, 3.924, 14.498], [3.229, 8.496, 15.817], [2.936, 5.887, 14.929], [5.746, 8.536, 16.297], [9.703, 3.99, 19.176], [10.203, 8.065, 18.29], [2.394, 0.09, 13.764], [1.968, 4.713, 16.27], [9.452, 3.409, 13.789], [5.918, 2.718, 14.975], [5.069, 7.437, 14.403], [2.967, 2.554, 11.895], [10.106, 2.098, 19.639], [5.165, 2.924, 12.934], [7.655, 1.994, 12.959], [0.461, 7.697, 15.42]]}, "notes_on_the_results": {"known_limit": "Where our DFT code holds a lanthanide's 4f shell in the core, it uses pslibrary's PAW files with an added f projector. That projector was set by agreement with VASP, so a repeat in VASP isn't wholly independent. "}, "run_times": ["melt and quench of 2 cells with the learned potential PET-MAD, 64 runs (164 atoms): 1,965 to 4,419 s each on 4 vCPUs (AMD EPYC, Intel Xeon).", "r²SCAN relaxation in our DFT code, 128 runs (164 atoms): 109 to 863 s each on 16 vCPUs (AMD EPYC, Intel Xeon).", "HSE06 single point in our DFT code, 4 runs (164 atoms): 542 to 845 s each on 16 vCPUs (AMD EPYC, Intel Xeon)."]}